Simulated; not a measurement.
{"formula": "C16H19BrN2O", "space_group": "P-1", "property": "effective masses", "method": {"name": "r²SCAN+rVV10 without spin–orbit coupling or phonons, as the bare bands' conductivity masses, averaged over each edge's carriers at 300 K", "program": "The DFT code and BoltzTraP2 26.3.1"}, "notes": ["A carrier's mass is the harmonic mean over directions.", "The distance to the next band is the least at one k-point, among the states within 0.1 eV of the edge.", "A density-of-states mass gives the effective density of states at 300 K, and can lie under the conductivity mass where a band isn't parabolic.", "Coordinates of k are in the reciprocal axes of the conventional cell.", "The remaining notes are on the crystal's structure and ground state.", "In a crystal of molecules, the gap in r²SCAN+rVV10 was typically 35 to 45% narrower than by G₀W₀ in our tests."], "structure": {"cell": {"a": 6.758, "b": 10.378, "c": 10.643, "alpha": 108.13, "beta": 98.04, "gamma": 100.89}, "sites": [["C", "2i", 0.034, 0.0622, 0.3363], ["C", "2i", 0.0573, 0.647, 0.6614], ["C", "2i", 0.1774, 0.9037, 0.6792], ["C", "2i", 0.1861, 0.7941, 0.7472], ["C", "2i", 0.1889, 0.1543, 0.4675], ["C", "2i", 0.1843, 0.3085, 0.5101], ["C", "2i", 0.2265, 0.3713, 0.8543], ["C", "2i", 0.2606, 0.3409, 0.0826], ["C", "2i", 0.2693, 0.5552, 0.0814], ["C", "2i", 0.2741, 0.675, 0.0477], ["C", "2i", 0.2819, 0.4207, 0.2158], ["C", "2i", 0.2895, 0.5596, 0.2174], ["C", "2i", 0.3047, 0.8007, 0.1532], ["C", "2i", 0.3147, 0.375, 0.3348], ["C", "2i", 0.322, 0.6879, 0.322], ["C", "2i", 0.3305, 0.8073, 0.2886], ["H", "2i", 0.0162, 0.9528, 0.3278], ["H", "2i", 0.053, 0.5782, 0.7209], ["H", "2i", 0.0564, 0.3255, 0.5604], ["H", "2i", 0.1, 0.0714, 0.2503], ["H", "2i", 0.1293, 0.6035, 0.5774], ["H", "2i", 0.1328, 0.8287, 0.8423], ["H", "2i", 0.0632, 0.3386, 0.8055], ["H", "2i", 0.1591, 0.1179, 0.5507], ["H", "2i", 0.3044, 0.4562, 0.8252], ["H", "2i", 0.2207, 0.8691, 0.5806], ["H", "2i", 0.2578, 0.6715, 0.9439], ["H", "2i", 0.2951, 0.999, 0.7408], ["H", "2i", 0.3105, 0.8962, 0.1306], ["H", "2i", 0.327, 0.3747, 0.5805], ["H", "2i", 0.344, 0.1453, 0.4552], ["H", "2i", 0.3449, 0.7864, 0.772], ["H", "2i", 0.3457, 0.6924, 0.4265], ["H", "2i", 0.2976, 0.2841, 0.8213], ["H", "2i", 0.3581, 0.9081, 0.3681], ["O", "2i", 0.4843, 0.3578, 0.3763], ["N", "2i", 0.1547, 0.3572, 0.3957], ["N", "2i", 0.2539, 0.4198, 0.0001], ["Br", "2i", 0.2339, 0.1486, 0.0119]], "relaxed_in": "r²SCAN+rVV10", "starting_structure": "a measured one from the Crystallography Open Database"}, "values": {"electron_mass_mₑ": 8.6, "electron_masses_by_direction_mₑ": {"at 5° from [110]": 3.3, "at 16° from [1−1−1]": 33, "at 21° from [101]": 50}, "electron_density_of_states_mass_mₑ": 9.3, "effective_density_of_conduction_states_at_300_K_per_cm3": 7.1e+20, "conduction_bottom_at": "near k = (0.17, −0.09, 0.23)", "distance_to_the_next_conduction_band_eV": 0.14, "hole_mass_mₑ": 19, "hole_masses_by_direction_mₑ": {"at 17° from [110]": 12, "at 23° from the normal to the bc plane": 18, "at 22° from [1−1−1]": 46}, "hole_density_of_states_mass_mₑ": 9.4, "effective_density_of_valence_states_at_300_K_per_cm3": 7.3e+20, "valence_top_at": "zone-boundary point k = (0, 0.5, 0)", "distance_to_the_next_valence_band_eV": 0.0}, "ground_state": {"method": "r²SCAN+rVV10", "program": "dft", "energy_above_hull_meV_per_atom": 181, "magnetic_order": "none"}, "notes_on_the_results": {"notes": ["The remaining notes are on the crystal's structure and ground state.", "Its volume ends 8% smaller than in the measured structure from which it began. The calculation leaves out thermal and zero-point expansion."], "on_the_method": {"known_error": "We have no test on crystals of molecules or on bands as narrow as its electrons' and holes', whose masses depend strongly on the functional, and whose real carriers often hop as small polarons."}}, "run_times": {"this_property": ["r²SCAN+rVV10 single point with band energies, 5 runs (78 atoms, 16 k-points): from 7 s (bands at 1 k-point) to 1.9 min (bands at 320 k-points) on 16 vCPUs, summing to 4.2 min.", "BoltzTraP2, band interpolation and Boltzmann transport (78 atoms, 4 bands, 302 irreducible k-points): 3 s on 4 vCPUs (Intel Xeon).", "Together these used 67 vCPU-minutes."]}}